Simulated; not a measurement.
{"formula": "Ba2BiAmO6", "space_group": "C2/m", "property": "effective masses", "method": {"name": "r²SCAN without spin–orbit coupling or phonons, as the bare bands' conductivity masses, averaged over each edge's carriers at 300 K", "program": "The DFT code and BoltzTraP2 26.3.1", "known_error": "We have no test on magnets or on bands as narrow as its electrons', whose masses depend strongly on the functional, and whose real carriers often hop as small polarons."}, "notes": ["A carrier's mass is the harmonic mean over directions.", "The distance to the next band is the least at one k-point, among the states within 0.1 eV of the edge.", "The moments are held in their order, which a real crystal may have lost at 300 K. Another order, even of nearly the same energy, can halve or double a heavy mass.", "Values are capped at 50 mₑ. A heavier mass is only rough, and the interpolation's noise can make it far too light.", "In reality an actinide's 5f bands are much changed by spin–orbit coupling and by correlation, which are left out, so the figures for any edge that is made of them are only a rough guide.", "The remaining notes are on the crystal's structure and ground state.", "Nearly all the compounds of Am from which the hull is built are copies of like elements' compounds, so a missing competing phase is likelier than usual.", "A partly filled 5f shell has several states in r²SCAN, and a calculation can end in one that is up to 0.1 eV per atom above the lowest, with another gap and another ranking of the magnetic orders. An order of the 5f electrons can distort a crystal far more here than it really does: in our tests it strained a cubic one by 3.5%. In our tests against measurement, r²SCAN bound trivalent americium too weakly, by about 0.8 eV for each Am atom, and tetravalent by 0.4. So it can make americium divalent where it really isn't.", "The ground state's moments on americium are the spins alone, without the orbital moments that spin–orbit coupling brings. In trivalent americium, the usual kind, the orbital moment cancels the spin, so americium may really have no moment.", "r²SCAN puts the filled 5f levels of americium too high and the empty ones too low, so the real gap may be much wider than r²SCAN's, as it was by 1.5 to 2 eV in our tests of three dioxides.", "r²SCAN can choose the wrong magnetic order, or give one to a crystal that really has none."], "structure": {"cell": {"a": 10.697, "b": 6.17, "c": 6.234, "beta": 125.48}, "sites": [["Ba", "4i", 0.2498, 0, 0.7423], ["Bi", "2a", 0, 0, 0], ["Am", "2d", 0, 0.5, 0.5], ["O", "4i", 0.2593, 0, 0.1848], ["O", "8j", 0.0418, 0.2573, 0.3011]], "relaxed_in": "r²SCAN", "starting_structure": "a guess, made by putting other elements into another crystal's structure, with its cell estimated from like compounds, by learned potentials and a fit to DFT's volumes"}, "values": {"electron_mass_mₑ": 3.1, "electron_masses_by_direction_mₑ": {"along b": 1.3, "at 4° from a": 4.6, "at 4° from the normal to the ab plane": "over 50"}, "electron_density_of_states_mass_mₑ": 6.2, "effective_density_of_conduction_states_at_300_K_per_cm3": 3.9e+20, "distance_to_the_next_conduction_band_of_its_spin_eV": 0.06, "hole_mass_mₑ": 1.2, "hole_masses_by_direction_mₑ": {"at 8° from [10−1]": 0.87, "along b": 1.4, "at 27° from [101]": 1.5}, "hole_density_of_states_mass_mₑ": 1.1, "effective_density_of_valence_states_at_300_K_per_cm3": 2.7e+19, "distance_to_the_next_valence_band_of_its_spin_eV": 0.17}, "ground_state": {"method": "r²SCAN", "program": "dft", "energy_above_hull_meV_per_atom": 0, "magnetic_order": "antiferromagnetic"}, "notes_on_the_results": {"notes": ["Electrons: 1.34 mₑ along b, 4.60 at 4° from a and 58 at 4° from the normal to the ab plane, with a harmonic mean of 3.06. Their density-of-states mass, with all bands and valleys, is 6.18 mₑ. At the edge's own wavevector, the next band of its spin lies 0.15 eV higher. Among the states within 0.1 eV of the edge, that vertical distance falls to about 0.06 eV.", "The magnetic cell is twice as large as the crystal's primitive cell. That folds the bands, so the next band can be the same one, brought from another wavevector.", "The remaining notes are on the crystal's structure and ground state.", "The crystal's relaxation began in space group R-3 with 10 atoms in the primitive cell, and didn't keep that symmetry."]}, "run_times": {"this_property": ["r²SCAN single point with band energies, 5 runs (20 atoms, 108 k-points, spin-polarised): from 35 s (bands at 85 k-points) to 2.5 min (bands at 271 k-points) on 16 vCPUs, summing to 9.0 min.", "BoltzTraP2, band interpolation and Boltzmann transport (20 atoms, 14 bands, 603 irreducible k-points): 10 s on 4 vCPUs (Intel Xeon).", "Together these used 2.4 vCPU-hours."]}}